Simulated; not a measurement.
{"formula": "Gd2CuO4", "space_group": "Cmce", "property": "infrared spectrum", "method": {"name": "r²SCAN, from the harmonic vibrations at Γ and the Born charges, with those charges from Berry phases, and with the electronic permittivity in HSE06", "program": "dft", "known_error": "In our tests of r²SCAN on 200 measured infrared and Raman lines of 41 crystals, half of the frequencies were within 1.6% and nine in ten within 7%, soft ones worst, but no intensity was compared with a measurement; none of those tests was on a magnet."}, "notes": ["In our tests HSE06's electronic permittivity was 5% below the measured one in MnO, and 7 to 25% below PBEsol+U's in four oxides.", "By symmetry, the optical modes are 4Ag + 5B1g + 4B2g + 5B3g, seen in Raman spectra alone; 7B1u + 6B2u + 4B3u, seen in infrared spectra alone; and 4Au, seen in neither.", "Only a few kinds of bond are examined in naming a mode's motion, so it may also stretch others.", "The magnetic order has less symmetry than the atoms, and the modes are averaged over its domains, so any splitting that it causes is left out.", "The lines are at their harmonic, transverse frequencies. Stability away from Γ wasn't calculated. Intensities are areas, averaged over directions and for a mole of the formula as it's written. A relative one has the largest as 100, and is null where symmetry forbids the line. Brackets give the direction of the field that is absorbed. Only the main shares of the kinetic energy are given.", "The remaining notes are on the crystal's structure and ground state.", "r²SCAN can choose the wrong magnetic order, or give one to a crystal that really has none."], "caution": "Some of these results are doubtful; see the notes after them.", "values": {"infrared_active_lines": 17, "strongest_line_cm-1": 314, "its_intensity_km_per_mol": 1165, "total_intensity_km_per_mol": 5302, "highest_polar_longitudinal_frequency_cm-1": 637, "lines": [{"frequency_cm-1": 93, "symmetry": "B1g", "relative_intensity": null, "raman_active": true, "kinetic_energy": "Gd 88%"}, {"frequency_cm-1": 97, "symmetry": "B1u (∥ c)", "relative_intensity": 5, "raman_active": false, "kinetic_energy": "Gd 55%, Cu 26%, O 19%"}, {"frequency_cm-1": 113, "symmetry": "B2u (∥ b)", "relative_intensity": 7, "raman_active": false, "kinetic_energy": "Cu 50%, O 28%, Gd 22%"}, {"frequency_cm-1": 119, "symmetry": "B2g", "relative_intensity": null, "raman_active": true, "kinetic_energy": "Gd 98%"}, {"frequency_cm-1": 121, "symmetry": "Au", "relative_intensity": null, "raman_active": false, "kinetic_energy": "Gd 97%"}, {"frequency_cm-1": 124, "symmetry": "B1g", "relative_intensity": null, "raman_active": true, "kinetic_energy": "Gd 99%"}, {"frequency_cm-1": 132, "symmetry": "B1u (∥ c)", "relative_intensity": 2, "raman_active": false, "kinetic_energy": "Gd 56%, Cu 33%"}, {"frequency_cm-1": 139, "symmetry": "B3u (∥ a)", "relative_intensity": 4, "raman_active": false, "kinetic_energy": "Cu 78%, Gd 19%"}, {"frequency_cm-1": 148, "symmetry": "Ag", "relative_intensity": null, "raman_active": true, "kinetic_energy": "O 78%, Gd 22%"}, {"frequency_cm-1": 149, "symmetry": "B3g", "relative_intensity": null, "raman_active": true, "kinetic_energy": "Gd 99%"}, {"frequency_cm-1": 175, "symmetry": "Au", "relative_intensity": null, "raman_active": false, "kinetic_energy": "Cu 100%"}, {"frequency_cm-1": 186, "symmetry": "B2g", "relative_intensity": null, "raman_active": true, "kinetic_energy": "Gd 93%"}, {"frequency_cm-1": 190, "symmetry": "B2u (∥ b)", "relative_intensity": 0, "raman_active": false, "kinetic_energy": "Gd 82%, Cu 17%"}, {"frequency_cm-1": 233, "symmetry": "Ag", "relative_intensity": null, "raman_active": true, "kinetic_energy": "Gd 74%, O 26%"}, {"frequency_cm-1": 247, "symmetry": "B1g", "relative_intensity": null, "raman_active": true, "kinetic_energy": "O 88%"}, {"frequency_cm-1": 276, "symmetry": "B3u (∥ a)", "relative_intensity": 69, "raman_active": false, "kinetic_energy": "O 88%"}, {"frequency_cm-1": 279, "symmetry": "B1u (∥ c)", "relative_intensity": 6, "raman_active": false, "kinetic_energy": "Cu 85%"}, {"frequency_cm-1": 287, "symmetry": "B2u (∥ b)", "relative_intensity": 3, "raman_active": false, "kinetic_energy": "Cu 85%"}, {"frequency_cm-1": 292, "symmetry": "B2g", "relative_intensity": null, "raman_active": true, "kinetic_energy": "O 92%"}, {"frequency_cm-1": 296, "symmetry": "Au", "relative_intensity": null, "raman_active": false, "kinetic_energy": "O 98%"}, {"frequency_cm-1": 309, "symmetry": "B1u (∥ c)", "relative_intensity": 81, "raman_active": false, "kinetic_energy": "O 77%, Cu 20%"}, {"frequency_cm-1": 314, "symmetry": "B2u (∥ b)", "relative_intensity": 100, "raman_active": false, "kinetic_energy": "O 80%, Cu 17%"}, {"frequency_cm-1": 321, "symmetry": "Ag", "relative_intensity": null, "raman_active": true, "kinetic_energy": "O 96%"}, {"frequency_cm-1": 323, "symmetry": "B3u (∥ a)", "relative_intensity": 19, "raman_active": false, "kinetic_energy": "O 97%"}, {"frequency_cm-1": 341, "symmetry": "B1u (∥ c)", "relative_intensity": 6, "raman_active": false, "kinetic_energy": "O 92%"}, {"frequency_cm-1": 342, "symmetry": "B3g", "relative_intensity": null, "raman_active": true, "kinetic_energy": "O 100%"}, {"frequency_cm-1": 358, "symmetry": "B2u (∥ b)", "relative_intensity": 21, "raman_active": false, "kinetic_energy": "O 86%"}, {"frequency_cm-1": 361, "symmetry": "B1u (∥ c)", "relative_intensity": 32, "raman_active": false, "kinetic_energy": "O 89%"}, {"frequency_cm-1": 366, "symmetry": "B1g", "relative_intensity": null, "raman_active": true, "kinetic_energy": "O 99%"}, {"frequency_cm-1": 372, "symmetry": "Ag", "relative_intensity": null, "raman_active": true, "kinetic_energy": "O 100%", "motion": "stretches Cu–O"}, {"frequency_cm-1": 415, "symmetry": "B3g", "relative_intensity": null, "raman_active": true, "kinetic_energy": "O 100%"}, {"frequency_cm-1": 518, "symmetry": "B2g", "relative_intensity": null, "raman_active": true, "kinetic_energy": "O 99%"}, {"frequency_cm-1": 518, "symmetry": "B1g", "relative_intensity": null, "raman_active": true, "kinetic_energy": "O 99%"}, {"frequency_cm-1": 518, "symmetry": "B3u (∥ a)", "relative_intensity": 15, "raman_active": false, "kinetic_energy": "O 98%"}, {"frequency_cm-1": 528, "symmetry": "B1u (∥ c)", "relative_intensity": 43, "raman_active": false, "kinetic_energy": "O 89%", "motion": "stretches Cu–O"}, {"frequency_cm-1": 528, "symmetry": "B2u (∥ b)", "relative_intensity": 43, "raman_active": false, "kinetic_energy": "O 89%", "motion": "stretches Cu–O"}, {"frequency_cm-1": 539, "symmetry": "B3g", "relative_intensity": null, "raman_active": true, "kinetic_energy": "O 100%", "motion": "stretches Cu–O"}, {"frequency_cm-1": 595, "symmetry": "Au", "relative_intensity": null, "raman_active": false, "kinetic_energy": "O 100%"}, {"frequency_cm-1": 605, "symmetry": "B3g", "relative_intensity": null, "raman_active": true, "kinetic_energy": "O 99%"}]}, "structure": {"cell": {"a": 11.949, "b": 5.494, "c": 5.493}, "sites": [["Gd", "8d", 0.3487, 0, 0], ["Cu", "4a", 0, 0, 0], ["O", "8e", 0.25, 0.2428, 0.25], ["O", "8f", 0, 0.2193, 0.7198]], "relaxed_in": "r²SCAN", "starting_structure": "a calculated one from the Open Quantum Materials Database"}, "ground_state": {"method": "r²SCAN", "program": "dft", "energy_above_hull_meV_per_atom": 0, "magnetic_order": "antiferromagnetic"}, "notes_on_the_results": {"notes": ["The second strongest line, at 309 cm⁻¹, is 81% as strong as the strongest, so a small error could make them change places.", "The Born charges, as means over directions and each element's atoms, are 3.94 for Gd, 1.91 for Cu and −2.45 for O. A line's dipole needn't follow from the mean Born charges, since their principal values run from 0.54 to 2.60 for Cu and from −2.95 to −1.88 for O.", "The remaining notes are on the crystal's structure and ground state.", "Without a U, the gap in r²SCAN of a compound with moments on an open d shell can be several times too narrow."]}, "run_times": {"this_property": ["r²SCAN finite-difference Γ-point phonons with their ground state (14 atoms, 128 k-points, spin-polarised): 37 min on 16 vCPUs (AMD EPYC).", "r²SCAN single point with Berry-phase polarisation, 22 runs (14 atoms, 7×7×7 k-mesh, spin-polarised): 3.2 to 5.0 min each on 16 vCPUs (AMD EPYC), summing to 94 min.", "HSE06 single point (14 atoms, 48 k-points, spin-polarised): 66 s on 16 vCPUs (AMD EPYC).", "HSE06 DFPT permittivity and Born charges with their ground state (14 atoms, 48 k-points, spin-polarised): 21 min on 32 vCPUs (AMD EPYC).", "Together these used 46 vCPU-hours."]}}